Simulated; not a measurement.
{"formula": "CoTiF6", "space_group": "R-3", "property": "Bader charges", "method": {"name": "r²SCAN+U (U = 2.3 eV on Co and 1.4 eV on Ti), with Bader's analysis of the density", "program": "our DFT code", "known_error": "In our tests on over 100 crystals, our DFT code's and VASP's mean charges of an element differed by 0.01 e in the median, and by about 0.3 e at most, in perchlorates, where our DFT code's match a calculation with all the electrons."}, "notes": ["A Bader charge is not an oxidation state: in a salt it's usually smaller, and in an alloy it also counts how the atoms share the space.", "Our own script averages the atoms' charges, and gives any maximum of the density on a bond between two like atoms of a non-metal or metalloid to those atoms.", "The remaining notes are on the crystal's structure and ground state.", "In our tests on five chlorides and bromides, the gap in r²SCAN with a U was up to 1.5 eV too narrow. We have tested no fluoride, whose gap may be several eV too narrow.", "r²SCAN+U can choose the wrong magnetic order, or give one to a crystal that really has none."], "values": {"mean_charges_e": {"Co": 1.62, "Ti": 2.6, "F": -0.7}, "mean_basin_volumes_Å3": {"Co": 9.1, "Ti": 6.5, "F": 14.6}}, "structure": {"cell": {"a": 5.193, "c": 13.442}, "sites": [["Co", "3a", 0, 0, 0], ["Ti", "3b", 0, 0, 0.5], ["F", "18f", 0.0161, 0.4011, 0.2472]], "relaxed_in": "r²SCAN+U (U = 2.3 eV on Co and 1.4 eV on Ti)", "starting_structure": "a calculated one, made by putting other elements into a structure from the Materials Project or the Crystallography Open Database and relaxing it with the learned potential PET-OMat"}, "ground_state": {"method": "r²SCAN+U", "program": "our DFT code", "energy_above_hull_meV_per_atom": 0, "magnetic_order": "antiferromagnetic"}, "run_times": {"this_property": ["Our DFT code, r²SCAN+U single point with Bader charges (16 atoms, 256 k-points, spin-polarised): 33 s on 16 vCPUs (AMD EPYC)."]}}